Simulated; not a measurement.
{"formula": "W", "space_group": "Im-3m", "property": "sound speeds, the Debye temperature, and rough estimates of the thermal conductivity", "method": {"name": "Christoffel's equation for sound, starting from the crystal as relaxed in BLYP", "program": "dft", "run_in": "BLYP", "by_quantity": ["Debye temperature, longitudinal speed of sound, transverse speed of sound: BLYP, from the elastic constants"], "in_general": "The elastic constants, from strained cells in the ground state's own method, give the speeds and the Debye temperature. Cahill's model gives the conductivity of a glass, and Slack's formula a rough one for the crystal, with no scattering calculated and the anharmonicity guessed from Poisson's ratio. In our test on 51 measured crystals, with r²SCAN's elastic constants, Slack's was typically off by a factor of 2.6, either way. The ground state's own program gives the stresses. Our own scripts fit the elastic constants to them, and apply the published formulas."}, "structure": {"cell": {"a": 3.22}, "sites": [["W", "2a", 0, 0, 0]], "relaxed_in": "BLYP", "starting_structure": "a measured one from the Crystallography Open Database"}, "values": {"longitudinal_sound_speed_of_a_polycrystal_in_km/s": 4.95, "shear_sound_speed_of_a_polycrystal_in_km/s": 2.65, "Debye_mean_of_the_sound_speeds_in_km/s": 2.96, "highest_sound_speed_in_any_direction_in_km/s": 5.06, "lowest_sound_speed_in_any_direction_in_km/s": 2.55, "acoustic_impedance_of_a_polycrystal_in_MRayl": 90.6, "Debye_temperature_from_the_elastic_constants_in_K": 345, "least_lattice_thermal_conductivity_at_300_K_by_Cahill's_model_in_W/(m_K)": 0.8, "lattice_thermal_conductivity_at_300_K_by_Slack's_formula_in_W/(m_K)": null}, "notes_on_the_results": {"notes": ["Sound, from the elastic constants by the DFT code's BLYP: in a polycrystal 4.95 km/s lengthwise and 2.65 in shear, from a bulk modulus of 278 GPa, a shear modulus of 128 GPa and a density of 18.29 g/cm³. Its acoustic impedance is 90.6 MRayl.", "The three waves' speeds in km/s are 5.06, 2.55 and 2.55 along a. Over all directions they range from 2.55 to 5.06.", "Debye temperature: 345 K, from a mean speed of 2.96 km/s, which is over the single crystal's directions and weights the slowest waves most.", "Cahill's model gives 0.80 W/(m K) at 300 K for the conductivity that its lattice would have as a glass, which is roughly the least that it could have.", "In BLYP it is a metal, whose electrons carry and scatter heat, so Slack's estimate is left out."]}, "run_times": {"this_calculation": ["BLYP relaxation in a fixed cell for the elastic constants, 2 runs (1 atom, 29×29×29 k-mesh, 1 step): 6 to 12 s each on 4 vCPUs."]}}